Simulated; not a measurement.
{"formula": "CaBi2O5", "space_group": "Pbca", "property": "band gap under pressure", "method": {"name": "r²SCAN, from cells of slightly less and more volume with the shape and atoms relaxed, at 0 K", "program": "dft", "known_error": "In our tests of r²SCAN on nine mostly stiff crystals without moments, the gap's dE/d ln V was on average 1.0 eV from the measured one and its dE/dP 7 meV per GPa, though a soft crystal's error per GPa can be many times that."}, "notes": ["The slopes leave out spin–orbit coupling, which can change them."], "caution": "The crystal's structure or ground state is in some doubt; see the notes after the results.", "structure": {"cell": {"a": 5.641, "b": 16.486, "c": 10.571}, "sites": [["Ca", "8c", 0.0061, 0.0918, 0.1449], ["Bi", "8c", 0.0255, 0.7606, 0.147], ["Bi", "8c", 0.0543, 0.5613, 0.8767], ["O", "8c", 0.0915, 0.1707, 0.6915], ["O", "8c", 0.219, 0.0049, 0.7309], ["O", "8c", 0.1579, 0.0544, 0.4594], ["O", "8c", 0.2516, 0.6851, 0.2688], ["O", "8c", 0.3192, 0.6258, 0.9592]], "relaxed_in": "r²SCAN", "starting_structure": "a calculated one from the Materials Project"}, "values": {"gap_slope_with_pressure_meV_per_GPa": 29.6, "gap_slope_with_log_volume_eV": -2.38, "least_direct_gap_slope_with_log_volume_eV": -2.38, "hydrostatic_bulk_modulus_GPa": 80.4}, "ground_state": {"method": "r²SCAN", "program": "dft", "energy_above_hull_meV_per_atom": 8, "band_gap_eV": 1.03, "band_gap_with_spin_orbit_eV": 1.05, "magnetic_order": "none"}, "notes_on_the_results": {"notes": ["With 2% less and more volume (steps of 0.02 in ln V), and the shape and atoms relaxed, the pressure changes by +1.68 and −1.54 GPa, which is a bulk modulus of 80.4 GPa. Each 1% of volume changes a by 0.24%, b by 0.31% and c by 0.45%.", "The r²SCAN gap changes by +49 meV when squeezed and by −46 meV when stretched, so dE/d ln V is −2.38 eV and dE/dP is 29.6 meV per GPa.", "The gap stays direct, so the least direct gap has nearly the same slope.", "The remaining notes are on the crystal's structure and ground state.", "The crystal's relaxation moved far from the starting structure.", "At its size, the gap in r²SCAN is typically 20 to 40% too narrow, by our tests, and can be under half the real one."]}, "run_times": {"this_property": ["r²SCAN relaxation in a fixed cell, 8 runs (64 atoms, 48 k-points): from 74 s (4 steps) to 2.2 min (8 steps) on 16 vCPUs (AMD EPYC), summing to 13 min.", "r²SCAN single point with band energies, 3 runs (64 atoms): from 35 s (12 k-points, bands at 36 k-points) to 51 s (30 k-points, bands at 40 k-points) on 16 vCPUs (AMD EPYC), summing to 2.1 min.", "Together these used 4.1 vCPU-hours."]}}